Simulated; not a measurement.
{"formula": "KNaCuSi4O10", "space_group": "P-1", "property": "surface energy and band edges", "of": {"face": "(0 1 0)", "termination": "O, with O at 1.05 Å beneath it as cut"}, "method": {"name": "r²SCAN on a slab, with HSE06 for the band edges that are marked so", "program": "dft", "known_error": "Magnets with a gap are untested, and on ten faces of other crystals ionisation energies were on average 0.8 eV too low in r²SCAN and 0.4 eV off in HSE06, and up to 1.7 and 1.1 too low."}, "notes": ["The slab was started in the crystal's magnetic order, and no other was tried at the face.", "The band edges are the crystal's own, and leave out the face's states in the gap.", "The moments are sizes, for each element's outermost atoms, however deep those lie. Each is within a sphere whose radius is about 0.4 of its atom's shortest bond, so a change in that bond at the face changes the value by that alone.", "The cut isn't flat, but goes round some atoms.", "The slab's atoms weren't shaken in DFT, so any distortion that orders the orbitals at the face may have been missed. In our tests with a U on six faces whose ions have a choice of orbitals, shaking lowered two surface energies, by 12 and 23%.", "The slab is bare and stoichiometric. A learned potential (PET-OMat) chose its cut and starting positions, from which r²SCAN relaxed it, with its middle held. A reconstruction may have been missed.", "The remaining notes are on the crystal's structure and ground state.", "r²SCAN can choose the wrong magnetic order, or give one to a crystal that really has none."], "caution": "Some of these results are doubtful; see the notes after them.", "values": {"surface_energy_J_per_m2": 0.6, "ionisation_energy_eV": 5.13, "electron_affinity_eV": 3.06, "ionisation_energy_hse06_eV": 6.33, "electron_affinity_hse06_eV": 1.82, "gap_at_face_eV": 0.7, "empty_surface_states_below_conduction_bottom_eV": 1.37, "tensile_surface_stress_averaged_over_directions_N_per_m": 0.5, "outer_atoms_move_out_from_slab_middle_A": {"O": 0.0}, "moment_within_spheres_of_topmost_atoms_μB": {"Cu": 0.62}, "their_moment_within_spheres_in_the_crystal_μB": {"Cu": 0.72}}, "structure": {"cell": {"a": 6.975, "b": 7.976, "c": 9.788, "alpha": 105.4, "beta": 99.36, "gamma": 114.07}, "sites": [["K", "2i", 0.1744, 0.2942, 0.4976], ["Na", "2i", 0.1653, 0.6255, 0.9084], ["Cu", "2i", 0.3307, 0.3665, 0.0866], ["Si", "2i", 0.0636, 0.8533, 0.223], ["Si", "2i", 0.3083, 0.6721, 0.357], ["Si", "2i", 0.3449, 0.1127, 0.7778], ["Si", "2i", 0.461, 0.7834, 0.7099], ["O", "2i", 0.055, 0.3044, 0.942], ["O", "2i", 0.0921, 0.066, 0.7057], ["O", "2i", 0.13, 0.7552, 0.3383], ["O", "2i", 0.2096, 0.453, 0.2428], ["O", "2i", 0.2819, 0.0526, 0.2433], ["O", "2i", 0.3253, 0.898, 0.7708], ["O", "2i", 0.3624, 0.6814, 0.528], ["O", "2i", 0.4216, 0.6079, 0.768], ["O", "2i", 0.462, 0.1688, 0.6533], ["O", "2i", 0.4646, 0.2828, 0.9374]], "relaxed_in": "r²SCAN", "starting_structure": "a measured one from the Crystallography Open Database", "slab": {"atoms": 102, "thickness_A": 20.3, "surface_cell": {"a": 6.98, "b": 9.79, "gamma": 80.6}}}, "ground_state": {"method": "r²SCAN", "program": "dft", "energy_above_hull_meV_per_atom": 1, "magnetic_order": "ferromagnetic", "kind_of_order_is_decided_in_this_method": false}, "notes_on_the_results": {"notes": ["Relaxing moves K atoms by up to 2.4 Å, so the values are of a face that has rearranged, and may no longer end as it was cut.", "The cut breaks 8.9 K–O (2.72 to 3.08 Å), 8.9 Na–O (2.49 to 2.95 Å) and 3.0 Cu–O (1.96 Å) bonds per nm², besides 3.0 Cu–O (2.67 Å) contacts, for the two new faces together.", "The remaining notes are on the crystal's structure and ground state.", "The magnetic order is undecided, since the lowest states are too close to rank with confidence.", "The gap depends on the order: in r²SCAN and on the same k-points, another state, with opposed spins and no net moment, has a gap that is 0.09 eV wider.", "Without a U, the gap in r²SCAN of a compound with moments on an open d shell can be several times too narrow."]}, "run_times": {"this_property": ["The learned potential PET-OMat, first guess at the structure, which DFT may not use (34 atoms): 20 s on 4 vCPUs (Intel Xeon).", "The learned potential PET-OMat, screening and relaxations of candidate slabs, 4 runs: from 2.1 min (at most 96 atoms, 1 face) to 17 min (at most 200 atoms, 9 faces) on 16 vCPUs, summing to 29 min.", "r²SCAN relaxation in a fixed cell, 6 runs (spin-polarised, cell with vacuum): from 1.9 min (68 atoms, 9 k-points, 10 steps) to 4.1 min (102 atoms, 12 k-points, 12 steps) on 16 vCPUs, summing to 16 min.", "r²SCAN single point, 12 runs (spin-polarised): from 13 s (34 atoms, 36 k-points) to 1.8 min (102 atoms, 15 k-points, cell with vacuum) on 16 vCPUs, summing to 9.7 min.", "r²SCAN single point with band energies, 4 runs (spin-polarised): from 13 s (34 atoms, 18 k-points, bands at 1 k-point) to 3.4 min (102 atoms, 9 k-points, bands at 20 k-points, cell with vacuum) on 16 vCPUs, summing to 9.5 min.", "HSE06 single point with band energies (34 atoms, 18 k-points, bands at 3 k-points, spin-polarised): 66 s on 16 vCPUs (AMD EPYC).", "HSE06 single point, 3 runs (68 atoms, spin-polarised, cell with vacuum): from 2.7 min (4 k-points) to 5.8 min (6 k-points) on 16 vCPUs, summing to 12 min.", "Together these used 21 vCPU-hours.", "These runs were for 3 cuts of its faces together."]}}